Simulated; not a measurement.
{"formula": "LiSc2RuO6", "space_group": "P2_1/c", "property": "band gap", "method": {"name": "HSE06, without phonons or spin–orbit coupling", "program": "dft", "known_error": "In our one test on a magnet of a 4d or 5d metal HSE06's gap was about 2 eV wider than the measured one, and in 44 magnetic insulators of 3d metals it missed by 0.7 eV on average."}, "notes": ["Excitations within a partly filled d shell can absorb light far below this gap.", "Coordinates of k are in the reciprocal axes of the conventional cell.", "The remaining notes are on the crystal's structure and ground state.", "r²SCAN can choose the wrong magnetic order, or give one to a crystal that really has none."], "caution": "The crystal's structure or ground state is in some doubt; see the notes after the results.", "structure": {"cell": {"a": 5.019, "b": 5.318, "c": 9.054, "beta": 121.12}, "sites": [["Li", "2a", 0, 0, 0], ["Sc", "4e", 0.2016, 0.0719, 0.7388], ["Ru", "2d", 0.5, 0, 0.5], ["O", "4e", 0.1306, 0.1917, 0.4366], ["O", "4e", 0.2256, 0.7065, 0.407], ["O", "4e", 0.4285, 0.079, 0.2717]], "relaxed_in": "r²SCAN", "starting_structure": "a calculated one from the Open Quantum Materials Database"}, "values": {"band_gap_eV": 2.61, "gap_type": "indirect, but nearly direct", "valence_top_at": "zone-boundary point k = (0.5, 0, −0.5)", "conduction_bottom_at": "zone-boundary point k = (0.5, 0, 0)", "least_direct_gap_eV": 2.63, "least_direct_gap_at": "zone-boundary point k = (0.5, 0, −0.5)"}, "ground_state": {"method": "r²SCAN", "program": "dft", "energy_above_hull_meV_per_atom": 37, "band_gap_eV": 1.37, "magnetic_order": "antiferromagnetic"}, "notes_on_the_results": {"notes": ["The remaining notes are on the crystal's structure and ground state.", "The ground state leaves out spin–orbit coupling, which is strong on Ru, and can change or remove the moments, and with them the order and any gap."]}, "run_times": {"this_property": ["HSE06 single point with band energies (20 atoms, 36 k-points, bands at 8 k-points, spin-polarised): 50 s on 16 vCPUs (Intel Xeon)."]}}